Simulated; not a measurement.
{"formula": "MgNiAl3", "space_group": "P2_1/m", "property": "electric field gradients and quadrupole couplings", "method": {"name": "r²SCAN", "program": "our DFT code", "known_error": "In our tests on 74 crystals, 83 quadrupole couplings of various elements lay typically 10% from the measured ones, and within 25% four times in five, though small ones can be far off."}, "notes": ["The gradients are for atoms at rest. Vzz is the tensor's principal value of largest size. A coupling is the size of eQVzz/h, for the isotope's tabulated quadrupole moment Q (Stone, IAEA, INDC(NDS)-0833, 2021). A site's number counts its element's sites in the structure's order.", "The gradient at Ni is less sure than the known error says. In our repeats of gradients over 0.3 × 10²¹ V/m² that passed our other checks, our DFT code's and VASP's sizes differed by over a quarter at 17 of 48 sites of Ni and 12 of 44 of Ir, against 4% of all others."], "caution": "Some of these results are doubtful; see the notes after them.", "structure": {"cell": {"a": 6.22, "b": 3.796, "c": 7.162, "beta": 106.49}, "sites": [["Mg", "2e", 0.1863, 0.25, 0.1694], ["Ni", "2e", 0.484, 0.25, 0.7481], ["Al", "2e", 0.0899, 0.25, 0.6465], ["Al", "2e", 0.6433, 0.25, 0.4747], ["Al", "2e", 0.6545, 0.25, 0.096]], "relaxed_in": "r²SCAN", "starting_structure": "a calculated one from the Alexandria database"}, "values": {"sites": {"Mg": {"Vzz_1e21_V_per_m2": 1.64, "asymmetry": 0.48, "isotope": "25Mg", "quadrupole_coupling_size_MHz": 7.87, "highest_NQR_line_MHz": 2.27}, "Ni": {"Vzz_1e21_V_per_m2": 1.31, "asymmetry": 0.64, "isotope": "61Ni", "quadrupole_coupling_size_MHz": 5.12, "highest_NQR_line_MHz": 2.73}, "Al1": {"Vzz_1e21_V_per_m2": -3.4, "asymmetry": 0.32, "Vzz_axis": "towards a neighbouring Ni", "isotope": "27Al", "quadrupole_coupling_size_MHz": 12.0, "highest_NQR_line_MHz": 3.54}, "Al2": {"Vzz_1e21_V_per_m2": 1.36, "asymmetry": 0.55, "Vzz_axis": "towards a neighbouring Al", "isotope": "27Al", "quadrupole_coupling_size_MHz": 4.83, "highest_NQR_line_MHz": 1.38}, "Al3": {"Vzz_1e21_V_per_m2": 1.9, "asymmetry": 0.84, "Vzz_axis": "at 70° to its shortest bond (to Ni)", "isotope": "27Al", "quadrupole_coupling_size_MHz": 6.72, "highest_NQR_line_MHz": 1.83}}}, "ground_state": {"method": "r²SCAN", "program": "our DFT code", "energy_above_hull_meV_per_atom": 38, "magnetic_order": "none"}, "notes_on_the_results": {"notes": ["By Löwdin's projections, Al1's p orbital along the axis of Vzz holds 0.86 electrons, and the two across it 0.75 each on average; Al2's p orbital along the axis of Vzz holds 0.80 electrons, and the two across it 0.84 each on average; Al3's p orbital along the axis of Vzz holds 0.88 electrons, and the two across it 0.85 each on average. These counts move charge from anions to cations, so they compare only between sites with like neighbours, and to about 0.03 electron. In our tests an imbalance of under 0.2 electron followed the gradient poorly.", "At Mg and Ni, a coarser mesh of k-points may change the gradient by up to a quarter, or by 0.04 × 10²¹ V/m² where it is small.", "Where the asymmetry is near 1, Vzz's sign and axis say little."]}, "run_times": {"this_property": ["Our DFT code, r²SCAN single point with electric field gradients, 2 runs (10 atoms): 13 s (1,152 k-points) and 24 s (2,400 k-points) on 16 vCPUs (AMD EPYC).", "Our DFT code, r²SCAN single point (10 atoms, 540 k-points): 13 s on 16 vCPUs (AMD EPYC).", "Together these used 13 vCPU-minutes."]}}